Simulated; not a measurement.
{"title": "Si dissolved in Hf", "series": ["Guests in Hf, between the sites", "Guests in Hf, on the host's site", "Si in elemental metals, between the sites", "Si in elemental metals, on the host's site"], "method": "Plane-wave PAW DFT in our DFT code, in a neutral periodic cell of the ideal crystal, of fixed size, at 0 K, with no zero-point energy or spin–orbit coupling. The learned potential PET-MAD-S 1.6 proposed starting structures, and gives none of the values. r²SCAN relaxed them with quicker settings: a 2×2×2 k-mesh, a smearing of 0.2 eV, coarser grids, larger cores for a host's late metals, and plane waves that fade out around 390 eV. r²SCAN's energies are single points at those structures, on a 5×5×5 mesh (interpolated from a coarser one) with that cutoff at 390 eV and a search for lower electronic and magnetic states, and are extrapolated from a smearing of 0.1 eV to none. PBEsol, RPBE and optB86b-vdW gave single points on the coarse mesh, with spin only where r²SCAN has moments and with those structures stretched to each one's own lattice, and take r²SCAN's correction for the mesh.", "definitions": "A solution energy is that of putting one guest atom in the crystal, and is positive where that costs energy. The guest comes from diamond-cubic Si. A removed host atom joins the host. A relaxation volume is by how much the defect would swell the crystal at a fixed shape (which the bulk modulus also assumes), from the cell's pressure. The strain energy is roughly what that swelling would take off the solution energy, and hasn't been taken off. A route's highest saddle includes the making of any vacancy, and so is its activation energy in equilibrium, along its easiest direction. Routes and sites that aren't listed aren't compared, and may be lower.", "known_errors": "These solution energies haven't been checked against measurements. Fast diffusers' activation energies in Ti and Zr were on average 24% off the measured ones. That misses our mark for the values. In metals, solutes' activation energies by vacancies were on average 6% off the measured ones, and their differences 74%. That misses our mark for the differences. In tests, a final mesh 1.6 times as dense moved 9 solution energies by 0.03 eV on average (0.9% of their size, and 0.06 eV at most). Cells of twice the size moved 15 solution energies by 0.05 eV on average (1.4% of their size, and 0.19 eV at most). VASP in our DFT code's place moved 9 solution energies by 0.01 eV on average (0.3% of their size, and 0.03 eV at most).", "host": {"name": "Hf", "structure": "hexagonal close-packed", "space_group": "P6_3/mmc (194)", "r²SCAN lattice constants, Å": [3.199, 3.199, 5.047], "r²SCAN bulk modulus, GPa": 110, "supercell": "96 sites, at least 12.79 Å from their images"}, "sites": {"on the Hf site": {"solution energy, eV": {"r²SCAN": -0.59, "PBEsol": -0.83, "RPBE": -0.5, "optB86b-vdW": -0.67}, "agreement": "r²SCAN, PBEsol, RPBE and optB86b-vdW put it from -0.83 to -0.50 eV, a spread of 56% of r²SCAN's value.", "in r²SCAN": {"guest's nearest atoms' distances, Å": {"Hf": [3.04, 3.04, 3.04, 3.04, 3.05, 3.05, 3.13, 3.13, 3.13, 3.13, 3.13, 3.13]}, "guest's moment, μB": 0.0, "relaxation volume, Å³": -11.7, "those distances in the perfect crystal, Å": {"Hf": [3.13, 3.13, 3.13, 3.13, 3.13, 3.13, 3.2, 3.2, 3.2, 3.2, 3.2, 3.2]}, "guest's distance from the site, Å": 0.0, "largest move of a host atom, Å": 0.09, "strain energy of the fixed cell, eV": 0.02, "atoms around the guest (x y z from it, Å)": "Hf 0.01 1.78 -2.47; Hf 0.01 1.78 2.47; Hf -1.54 -0.89 -2.47; Hf -1.54 -0.89 2.47; Hf 1.55 -0.90 -2.47; Hf 1.55 -0.89 2.47; Hf -1.53 -2.72 0.00; Hf 1.59 2.69 0.00; Hf -1.59 2.70 0.00; Hf 3.13 0.03 0.00; Hf -3.13 0.03 0.00; Hf 1.54 -2.73 0.00"}}, "added, as an interstitial": {"solution energy, eV": {"r²SCAN": 0.79, "PBEsol": 0.86, "RPBE": 0.72, "optB86b-vdW": 0.95}, "agreement": "r²SCAN, PBEsol, RPBE and optB86b-vdW put it from 0.72 to 0.95 eV, a spread of 29% of r²SCAN's value.", "in r²SCAN": {"form": "The guest lies off the sites, 2.2 Å from the nearest.", "guest's nearest atoms' distances, Å": {"Hf": [2.49, 2.49, 2.5, 2.5, 2.51, 2.51]}, "guest's moment, μB": 0.0, "relaxation volume, Å³": 23.2, "atoms around the guest (x y z from it, Å)": "Hf -1.73 -0.96 -1.52; Hf 0.04 -1.98 1.52; Hf -1.70 1.06 1.50; Hf 1.77 -0.95 -1.50; Hf 0.03 2.04 -1.47; Hf 1.75 1.04 1.47; Hf -3.15 -1.79 1.25; Hf 0.02 -3.62 -1.25", "strain energy of the fixed cell, eV": 0.09}}}, "compared": {"lowest of these sites": {"r²SCAN": "Hf site", "PBEsol": "Hf site", "RPBE": "Hf site", "optB86b-vdW": "Hf site"}, "each route's highest saddle over the guest on its lowest site, eV": {"as an interstitial": {"r²SCAN": 2.4, "PBEsol": 2.52, "RPBE": 2.28, "optB86b-vdW": 2.48}, "by vacancies": {"r²SCAN": 3.43, "PBEsol": 3.36, "RPBE": 3.06, "optB86b-vdW": 3.22}}, "lowest of these routes": {"r²SCAN": "as an interstitial", "PBEsol": "as an interstitial", "RPBE": "as an interstitial", "optB86b-vdW": "as an interstitial"}}, "run_times": ["r²SCAN relaxation of the perfect supercell, in our DFT code (96 atoms): 105 s on 16 vCPUs (AMD EPYC).", "r²SCAN single points at the full cutoff, on the fine mesh with a search for lower electronic states, and on the coarse mesh, in our DFT code, 5 runs (96 to 97 atoms): 789 to 2,453 s each on 32 vCPUs (AMD EPYC, Intel Xeon).", "single points in PBEsol, RPBE, optB86b-vdW, in our DFT code, 3 runs (96 to 97 atoms): 333 to 1,359 s each on 8 vCPUs (AMD EPYC, Intel Xeon).", "relaxations of a reference crystal or molecule in each functional, in our DFT code, 4 runs (2 to 8 atoms): 5 to 14 s each on 8 vCPUs (AMD EPYC).", "a search for single sites' forms with the learned potential PET-MAD-S 1.6, which only proposes structures (96 atoms): 66 s on 4 vCPUs (AMD EPYC).", "r²SCAN relaxations of one site, in our DFT code (96 atoms): 851 s on 8 vCPUs (Intel Xeon).", "a search for forms and paths with the learned potential PET-MAD-S 1.6, which only proposes structures (97 atoms): 468 s on 8 vCPUs (AMD EPYC).", "a stretch of the search for the lowest path, which is many r²SCAN relaxations and elastic bands, in our DFT code, 5 runs (97 atoms): 1,195 to 3,347 s each on 16 vCPUs (AMD EPYC, Intel Xeon)."]}